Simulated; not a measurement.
{"formula": "CuMgSbSe3", "space_group": "P2_1/m", "property": "plasma frequency and Fermi velocity", "method": {"name": "r²SCAN", "program": "The DFT code and BoltzTraP2 26.3.1", "known_error": "In our tests on 28 metals, its plasma frequencies missed the measured ones by 13% in the median and were mostly too high, most of all in the magnets Fe and FeSn, at 1.7 and 2.6 times the measured."}, "notes": ["BoltzTraP2 interpolated the bands from 11517 irreducible k-points. The sums over the Fermi surface are at 300 K, without spin–orbit coupling. The plasma frequency is Drude's, unscreened. All electrons are taken to have one mean free path λ, which isn't calculated. Correlations that make electrons heavier are left out.", "The remaining notes are on the crystal's structure and ground state.", "r²SCAN puts Cu's and Ag's filled d levels too high, so such a compound's gap is typically 0.6 to 1.1 eV too narrow, and can close."], "caution": "Some of these results are doubtful; see the notes after them.", "values": {"plasma_frequency_eV": 1.19, "rms_fermi_velocity_1e5_m_per_s": 2.49, "resistivity_times_mean_free_path_1e-16_ohm_m2": 95.7, "lowest_plasma_frequency_eV": 0.67, "highest_plasma_frequency_eV": 1.73, "resistivity_times_mean_free_path_along_best_axis_1e-16_ohm_m2": 47.8, "resistivity_times_mean_free_path_along_worst_axis_1e-16_ohm_m2": 256}, "structure": {"cell": {"a": 7.998, "b": 4.097, "c": 8.753, "beta": 103.02}, "sites": [["Cu", "2e", 0.0854, 0.25, 0.0108], ["Mg", "2e", 0.6835, 0.25, 0.6738], ["Sb", "2e", 0.19, 0.25, 0.6814], ["Se", "2e", 0.0966, 0.25, 0.3677], ["Se", "2e", 0.5836, 0.25, 0.3609], ["Se", "2e", 0.7593, 0.25, 0.9737]], "relaxed_in": "r²SCAN", "starting_structure": "a calculated one from the Alexandria database"}, "ground_state": {"method": "r²SCAN", "program": "dft", "energy_above_hull_meV_per_atom": 105, "magnetic_order": "none"}, "notes_on_the_results": {"notes": ["The plasma frequency is 1.73 eV along b, 0.90 at 4° from the normal to the bc plane and 0.67 at 4° from c, with a root mean square of 1.19. On their own k-mesh, these sums have 0.20 states per eV and atom at the Fermi level.", "The resistivity times λ is 47.8 × 10⁻¹⁶ Ω m² along b, 153 normal to the bc plane and 256 along c, with a harmonic mean of 95.7.", "In this method it has few carriers, whose number rests on a slight overlap of the bands, so these figures are only rough."]}, "run_times": {"this_property": ["r²SCAN single point with band energies, 23 runs (12 atoms, 168 k-points): from 14 s (bands at 77 k-points) to 65 s (bands at 1,279 k-points) on 16 vCPUs (AMD EPYC), summing to 16 min.", "BoltzTraP2, band interpolation and Boltzmann transport, 4 runs (12 atoms): from 2 s (3 bands, 77 irreducible k-points) to 9 s (4 bands, 1,540 irreducible k-points) on 4 vCPUs (AMD EPYC), summing to 15 s.", "BoltzTraP2, band interpolation and Boltzmann transport, 2 runs (12 atoms, 4 bands): 40 s (4,152 irreducible k-points) and 6.8 min (11,517 irreducible k-points) on 32 vCPUs.", "Together these used 8.3 vCPU-hours."]}}